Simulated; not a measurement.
{"formula": "Tl4TeSe5", "space_group": "I4/m", "property": "plasma frequency and Fermi velocity", "method": {"name": "r²SCAN+rVV10", "program": "The DFT code and BoltzTraP2 26.3.1", "known_error": "In our tests on 28 metals, its plasma frequencies missed the measured ones by 13% in the median and were mostly too high, most of all in the magnets Fe and FeSn, at 1.7 and 2.6 times the measured."}, "notes": ["BoltzTraP2 interpolated the bands from 2130 irreducible k-points. The sums over the Fermi surface are at 300 K, without spin–orbit coupling. The plasma frequency is Drude's, unscreened. All electrons are taken to have one mean free path λ, which isn't calculated. Correlations that make electrons heavier are left out."], "values": {"plasma_frequency_eV": 3.84, "rms_fermi_velocity_1e5_m_per_s": 5.49, "resistivity_times_mean_free_path_1e-16_ohm_m2": 19.3, "lowest_plasma_frequency_eV": 2.97, "highest_plasma_frequency_eV": 5.16, "resistivity_times_mean_free_path_along_best_axis_1e-16_ohm_m2": 11.3, "resistivity_times_mean_free_path_along_worst_axis_1e-16_ohm_m2": 29.9}, "structure": {"cell": {"a": 9.577, "c": 5.945}, "sites": [["Tl", "8h", 0.1964, 0.4083, 0], ["Te", "2a", 0, 0, 0], ["Se", "2b", 0, 0, 0.5], ["Se", "8h", 0.0987, 0.7192, 0]], "relaxed_in": "r²SCAN+rVV10", "starting_structure": "a calculated one from the Alexandria database"}, "ground_state": {"method": "r²SCAN+rVV10", "program": "dft", "energy_above_hull_meV_per_atom": 41, "magnetic_order": "none"}, "notes_on_the_results": {"notes": ["The plasma frequency is 2.97 eV in the ab plane and 5.16 along c, with a root mean square of 3.84. On their own k-mesh, these sums have 0.51 states per eV and atom at the Fermi level.", "The resistivity times λ is 29.9 × 10⁻¹⁶ Ω m² in the ab plane and 11.3 along c, with a harmonic mean of 19.3."]}, "run_times": {"this_property": ["r²SCAN+rVV10 single point with band energies, 9 runs (10 atoms, 160 k-points): from 11 s (bands at 42 k-points) to 2.3 min (bands at 2,130 k-points) on 16 vCPUs (Intel Xeon), summing to 6.5 min.", "BoltzTraP2, band interpolation and Boltzmann transport, 5 runs (10 atoms, 4 bands): from 3 s (42 irreducible k-points) to 43 s (2,130 irreducible k-points) on 4 vCPUs (AMD EPYC), summing to 65 s.", "Together these used 1.8 vCPU-hours."]}}